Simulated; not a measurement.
{"formula": "Sc3AsP2", "space_group": "Pnma", "property": "optical response and colour of a metal", "method": {"name": "r²SCAN", "program": "dft", "known_error": "In our tests on 21 metals, its reflectance near 633 nm missed the measured one by 4 percentage points in the median, but by 19 to 28 in copper, TiN and AuAl₂, and in an earlier test by 38 in VN."}, "notes": ["The spectrum is that of independent particles, without local fields or spin–orbit coupling. The free electrons' damping isn't calculated, but taken as 0.1 eV. The transitions between bands are smeared by 0.1 eV, and their lifetimes, which would smooth peaks and dips, are left out.", "A reflectance is a flat surface's at normal incidence, and the colour is that of its mirror reflection in daylight. They and ε are means over polarisations. The film is free-standing and has that mean ε, and the sunlight is AM1.5G. The sphere is far smaller than the wavelength, and a value for a range is a mean over photon energy.", "The lowest plasmon is taken as the first energy at which ε₁ rises through zero with an ε₂ under 2, or under 5 if that zero is sharp. The strongest peak of energy loss can lie far higher."], "structure": {"cell": {"a": 7.597, "b": 5.372, "c": 11.39}, "sites": [["Sc", "4c", 0.1199, 0.25, 0.0858], ["Sc", "4c", 0.1251, 0.25, 0.7496], ["Sc", "4c", 0.1303, 0.25, 0.4145], ["As", "4c", 0.3744, 0.25, 0.9182], ["P", "4c", 0.375, 0.25, 0.2484], ["P", "4c", 0.3758, 0.25, 0.5837]], "relaxed_in": "r²SCAN", "starting_structure": "a calculated one from the Alexandria database"}, "values": {"unscreened_plasma_energy_of_free_electrons_eV": 2.57, "least_unscreened_plasma_energy_over_polarisations_eV": 2.52, "polarisation_of_plasmon_and_onset": "none, as they are those of the mean ε", "lowest_plasmon_eV": 0.64, "interband_onset_eV": null, "width_of_clear_window_above_plasmon_eV": 0.0, "reflectance_percent": {"450 nm": 40, "550 nm": 41, "633 nm": 42, "650 nm": 43}, "permittivity_at_633_nm": {"ε1": 8.2, "ε2": 14}, "interband_ε2": {"0.5 eV": 3.0, "0.75 eV": 0.72, "1 eV": 4.1, "1.25 eV": 15, "1.5 eV": 16, "2 eV": 14, "3 eV": 12, "5 eV": 10}, "colour_CIELAB": {"L*": 70, "a*": 0, "b*": 1, "C*": 2}, "sunlight_absorbed_by_an_opaque_piece_percent": 58, "daylight_through_a_10_nm_film_percent": 32, "width_of_hyperbolic_range_eV": 0.0, "absorption_of_a_small_sphere_in_water_um2_per_um3": {"400 to 700 nm": 13, "700 to 1350 nm": 3.8}, "mean_interband_ε2_from_800_to_2500_nm": 7.8}, "ground_state": {"method": "r²SCAN", "program": "dft", "energy_above_hull_meV_per_atom": 7, "magnetic_order": "none"}, "notes_on_the_results": {"notes": ["The free electrons' plasma energy is 2.57 eV (2.6 along a, 2.5 along b and 2.6 along c). With the transitions between bands, the lowest plasmon lies at 0.64 eV, where the mean ε₁ rises through zero and ε₂, with the free electrons' part, is 3.7. With such a loss a zero counts only if its width is under a fifth of its energy, and this one's width is 0.11 eV, which depends on the assumed damping.", "Up to 8 eV, the mean ε₂ of the transitions between bands has local peaks of 16 at 1.4 eV and 7.9 at 7.2 eV. It is already over 1 at 0.3 eV, the lowest energy that is looked at, so no onset is given. But it falls under 1 higher up. Counting only energies below 5 eV, it stays there longest from 0.69 eV, and that stretch ends at 0.89 eV. It is over 1 at the plasmon, so no clear window, in which it would stay under 1, opens there.", "Between 0.5 and 5 eV, a small sphere of it in water absorbs with its most prominent peak at 0.60 eV, where its cross-section for each volume is 14 μm² per μm³ and ε is −3.2 + 4.6i for the polarisation that absorbs most. By 5 eV that cross-section has risen further, to 50. The sphere's plasmon needs ε₁ near −3.5 and a small ε₂."]}, "run_times": {"this_property": ["r²SCAN single point with independent-particle optics (24 atoms, 140 k-points, 70-point k-mesh for the optics, 312 bands, k·p interpolation between the k-points): 4.0 min on 16 vCPUs (Intel Xeon)."]}}